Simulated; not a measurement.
{"formula": "GaV3O8", "space_group": "Cm", "property": "surface energy and band edges", "of": {"face": "(1 1 0)", "terminations": ["O, with O at 0.37 Å, V at 0.59 Å and O at 0.80 Å beneath it as cut", "O, with O at 0.39 Å and Ga at 0.60 Å beneath it as cut"]}, "method": {"name": "r²SCAN+U (U = 1 eV on V) on a slab, with HSE06 for the band edges that are marked so", "program": "dft", "known_error": "We haven't tested such a face's values against measurement."}, "notes": ["Those differ slightly, which adds to the error of any difference between the runs, and can by itself fail a check.", "The slab was started in the crystal's magnetic order, and no other was tried at the face.", "The moments are sizes, for each element's outermost atoms, however deep those lie. Each is within a sphere whose radius is about 0.4 of its atom's shortest bond, so a change in that bond at the face changes the value by that alone.", "The cut breaks 7.8 V–O (1.92 to 1.93 Å) and 2.6 Ga–O (1.93 Å) bonds per nm², for the two new faces together.", "The slab's two sides differ, so its energy and stress are their means, and any pair of numbers is in the order of the terminations.", "The slab is bare and stoichiometric. A learned potential (PET-OMat) chose its cut and starting positions, from which r²SCAN+U relaxed it, with its middle held. A reconstruction may have been missed.", "The remaining notes are on the crystal's structure and ground state.", "r²SCAN+U can choose the wrong magnetic order, or give one to a crystal that really has none.", "A U can give moments to a compound with one d electron that really has none, as it does the metal SrVO₃, and VO₂, whose ions really pair."], "caution": "Some of these results are doubtful; see the notes after them.", "structure": {"cell": {"a": 11.843, "b": 3.723, "c": 6.477, "beta": 106.95}, "sites": [["Ga", "2a", 0, 0, 0], ["V", "2a", 0.0914, 0, 0.5696], ["V", "2a", 0.3017, 0, 0.0346], ["V", "2a", 0.3971, 0, 0.6141], ["O", "2a", 0.0618, 0, 0.3034], ["O", "2a", 0.1511, 0, 0.9446], ["O", "2a", 0.2566, 0, 0.6487], ["O", "2a", 0.3377, 0, 0.3016], ["O", "2a", 0.4578, 0, 0.9492], ["O", "2a", 0.5629, 0, 0.6119], ["O", "2a", 0.8309, 0, 1.0017], ["O", "2a", 0.9412, 0, 0.6532]], "relaxed_in": "r²SCAN+U (U = 1 eV on V)", "starting_structure": "a calculated one from the Alexandria database", "slab": {"atoms": 60, "thickness_A": 17.7, "surface_cell": {"a": 6.21, "b": 6.48, "gamma": 106.1}}}, "values": {"mean_surface_energy_J_per_m2": 0.65, "ionisation_energy_eV": null, "electron_affinity_eV": null, "mean_tensile_surface_stress_averaged_over_directions_N_per_m": 1.3, "outer_atoms_move_out_from_slab_middle_A": [{"O": -0.05}, {"O": -0.15}], "moment_within_spheres_of_topmost_atoms_μB": [{"V": 1.37}, {"V": 0.73}], "their_moment_within_spheres_in_the_crystal_μB": [{"V": 0.86}, {"V": 0.64}]}, "ground_state": {"method": "r²SCAN+U", "program": "dft", "energy_above_hull_meV_per_atom": 32, "magnetic_order": "ferromagnetic", "kind_of_order_is_decided_in_this_method": false}, "notes_on_the_results": {"notes": ["Once relaxed, the slab seems to have an electric field inside, which tilts its levels from one face to the other. So its levels are unreliable, and aren't given as values.", "Relaxed in a learned potential, the crystal itself gains a little by distorting, which may have lowered this surface energy by up to 0.03 J/m².", "The surface stress isn't converged with thickness: a thinner slab gives 1.5 N/m.", "In the slab's middle, the orbitals that have a U started from the crystal's own filling. Near its faces they went on from a thinner slab's, which had started from that too. The free atoms were slightly shaken. Some or all of the outer V ions ended in another filling than the crystal's. The outer ions' other fillings weren't searched, and one may lie lower.", "The remaining notes are on the crystal's structure and ground state.", "Another structure of this formula, one from Alexandria in space group Cm too, with much the same sites, lies 5 meV per atom below the crystal.", "The magnetic order is undecided, since the lowest states are too close to rank with confidence."]}, "run_times": {"this_property": ["The learned potential PET-OMat, first guess at the structure, which DFT may not use (12 atoms): 8 s on 4 vCPUs (Intel Xeon).", "The learned potential PET-OMat, screening and relaxations of candidate slabs, 4 runs (at most 96 atoms): from 90 s (1 face) to 6.8 min (14 faces) on 16 vCPUs, summing to 15 min.", "r²SCAN+U single point, 24 runs (spin-polarised): from 18 s (12 atoms, 384 k-points) to 15 min (120 atoms, 15 k-points, cell with vacuum) on 16 vCPUs, summing to 57 min.", "r²SCAN+U single point (120 atoms, 45 k-points, spin-polarised, cell with vacuum): 8.8 min on 32 vCPUs (AMD EPYC).", "r²SCAN+U relaxation in a fixed cell, 12 runs (spin-polarised): from 37 s (12 atoms, 240 k-points, 7 steps) to 19 min (72 atoms, 12 k-points, cell with vacuum, 22 steps) on 16 vCPUs (AMD EPYC), summing to 68 min.", "r²SCAN+U relaxation in a fixed cell (120 atoms, 18 k-points, spin-polarised, cell with vacuum, 6 steps): 9.2 min on 32 vCPUs (AMD EPYC).", "r²SCAN+U single point with band energies, 4 runs (spin-polarised): from 10 s (12 atoms, 196 k-points, bands at 1 k-point) to 6.3 min (72 atoms, 20 k-points, bands at 20 k-points, cell with vacuum) on 16 vCPUs (AMD EPYC), summing to 15 min.", "r²SCAN+U single point with band energies (12 atoms, 72 k-points, bands at 1 k-point, spin-polarised): 15 s on 4 vCPUs (AMD EPYC).", "r²SCAN+U single point with band energies (120 atoms, 45 k-points, bands at 17 k-points, spin-polarised, cell with vacuum): 23 min on 32 vCPUs (Intel Xeon).", "HSE06 single point with band energies (12 atoms, 72 k-points, bands at 5 k-points, spin-polarised): 51 s on 16 vCPUs (AMD EPYC).", "HSE06 single point, 2 runs (72 atoms, spin-polarised, cell with vacuum): 87 min (6 k-points) and 3.9 h (8 k-points) on 32 vCPUs.", "HSE06 single point, 2 runs (9 k-points, spin-polarised, cell with vacuum): 26 min (36 atoms) and 70 min (48 atoms) on 16 vCPUs (AMD EPYC).", "r²SCAN+U single point, 3 runs (spin-polarised, cell with vacuum): from 32 min (60 atoms, 81 k-points) to 1.8 h (120 atoms, 45 k-points) on 32 vCPUs, summing to 3.2 h.", "r²SCAN+U single point (72 atoms, 20 k-points, spin-polarised, cell with vacuum): 26 min on 16 vCPUs (AMD EPYC).", "Together these used 369 vCPU-hours.", "These runs were for 5 cuts of its faces together."]}}